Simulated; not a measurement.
{"formula": "YSc2SnN", "space_group": "P4/mmm", "property": "electric field gradients and quadrupole couplings", "method": {"name": "r²SCAN", "program": "dft", "known_error": "In our tests on 74 crystals, 83 quadrupole couplings of various elements lay typically 10% from the measured ones, and within 25% four times in five, though small ones can be far off."}, "notes": ["The gradients are for atoms at rest. Vzz is the tensor's principal value of largest size. A coupling is the size of eQVzz/h, for the isotope's tabulated quadrupole moment Q (Stone, IAEA, INDC(NDS)-0833, 2021).", "Spin–orbit coupling is left out, which can move the gradients at and beside Sn. In our tests it moved some heavy elements' by next to nothing, and Bi's in Bi₂Se₃ by over half."], "caution": "Some of these results are doubtful; see the notes after them.", "structure": {"cell": {"a": 4.486, "c": 4.753}, "sites": [["Y", "1a", 0, 0, 0], ["Sc", "2e", 0, 0.5, 0.5], ["Sn", "1c", 0.5, 0.5, 0], ["N", "1b", 0, 0, 0.5]], "relaxed_in": "r²SCAN", "starting_structure": "a calculated one from the Alexandria database"}, "values": {"sites": {"Y": {"Vzz_1e21_V_per_m2": -14.1, "asymmetry": 0.0}, "Sc": {"Vzz_1e21_V_per_m2": -8.35, "asymmetry": 0.02, "Vzz_axis": "at right angles to c (towards a neighbouring N)", "isotope": "45Sc", "quadrupole_coupling_size_MHz": 44.4, "highest_NQR_line_MHz": 9.52}, "Sn": {"Vzz_1e21_V_per_m2": 6.07, "asymmetry": 0.0}, "N": {"Vzz_1e21_V_per_m2": -0.48, "asymmetry": 0.0, "isotope": "14N", "quadrupole_coupling_size_MHz": 0.236, "highest_NQR_line_MHz": 0.177}}}, "ground_state": {"method": "r²SCAN", "program": "dft", "energy_above_hull_meV_per_atom": 99, "magnetic_order": "none"}, "notes_on_the_results": {"notes": ["Among the atoms of Sc, Vzz lies along 2 different directions.", "At Y, Sn and N, a coarser mesh of k-points may change the gradient by up to a quarter, or by 0.04 × 10²¹ V/m² where it is small."]}, "run_times": {"this_property": ["r²SCAN single point with electric field gradients, 2 runs (5 atoms): 13 s (1,936 k-points) and 24 s (3,888 k-points) on 4 vCPUs (AMD EPYC)."]}}